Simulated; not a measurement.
{"formula": "Sr3CoRuO6", "space_group": "C2/c", "property": "band gap", "method": {"name": "HSE06, without phonons or spin–orbit coupling", "program": "dft", "known_error": "In our tests on 44 magnetic insulators of 3d metals, HSE06 missed the measured gap, mostly an edge of absorption, by 0.7 eV on average, and was usually too wide."}, "notes": ["Whether the gap is direct is judged in the zone of the magnetic cell, which is twice as large as the crystal's primitive cell and folds its bands.", "An atomic sphere holds only a third to three quarters of a 4d or 5d ion's spin.", "The remaining notes are on the crystal's structure and ground state.", "r²SCAN+U can choose the wrong magnetic order, or give one to a crystal that really has none.", "With a U, an order of the d orbitals can distort a crystal far more than it really does."], "caution": "Some of these results are doubtful; see the notes after them.", "structure": {"cell": {"a": 9.116, "b": 9.638, "c": 6.794, "beta": 92.68}, "sites": [["Sr", "4e", 0, 0.1148, 0.25], ["Sr", "8f", 0.1832, 0.4323, 0.3897], ["Co", "4e", 0, 0.7637, 0.25], ["Ru", "4c", 0.25, 0.25, 0], ["O", "8f", 0.0695, 0.3484, 0.0544], ["O", "8f", 0.1224, 0.0868, 0.9082], ["O", "8f", 0.2145, 0.3141, 0.7142]], "relaxed_in": "r²SCAN+U (U = 2.3 eV on Co)", "starting_structure": "a calculated one from the Materials Project"}, "values": {"band_gap_eV": 2.15, "gap_type": "indirect", "least_direct_gap_eV": 2.21, "sizes_of_the_largest_moments_within_atomic_spheres_μB": {"Co": 2.63, "Ru": 1.15, "O": 0.16}}, "ground_state": {"method": "r²SCAN+U", "program": "dft", "energy_above_hull_meV_per_atom": 0, "band_gap_eV": 0.7, "magnetic_order": "antiferromagnetic"}, "notes_on_the_results": {"notes": ["HSE06 can hold up moments and open a false gap in a compound of a 4d or 5d metal that is really a metal, as many ruthenates and molybdates are.", "The remaining notes are on the crystal's structure and ground state.", "The crystal's relaxation began in space group R-3c with 22 atoms in the primitive cell, and didn't keep that symmetry.", "The lowest calculated mixture of competing phases rests on the fitted energy of Co, with which that metal's compounds are usually off by 0.1 eV for each of its atoms, and seldom by over 0.3. Alloys and other metal-rich compounds of Co are left out in r²SCAN+U, and one of them might lower the mixture.", "The ground state leaves out spin–orbit coupling, which is strong on Ru, and can change or remove the moments, and with them the order and any gap."]}, "run_times": {"this_property": ["HSE06 single point with band energies (44 atoms, 18 k-points, bands at 4 k-points, spin-polarised): 23 min on 32 vCPUs (Intel Xeon)."]}}